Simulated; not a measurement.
{"subject": "Diffusion of one Ir adatom at a B step (with a triangular microfacet), with Co in every second site of its edge, of Ir(111)", "series": ["Ir adatoms at a B step (with a triangular microfacet) of Ir(111), with a solute in its edge, in which the solute changes"], "substrate": "The cell has Co₂Ir₉₄ and one adatom, in 10.83 × 12.70 Å at 90°, and is 24.9 Å high. It was cut from the fcc crystal (a = 3.830 Å in PBEsol), with close-packed rows along x, and its lowest 48 atoms are held. The slab is the vicinal (3 3 2) face, whose straight steps have no kinks and lie only five or six rows apart. The added element's arrangement is a chosen model, and wasn't compared with others, such as mixed, clustered or misfitted ones. In PBEsol the slab's moments of over 0.3 μB are of both signs. The clean slab was relaxed in each semilocal method, also from one random shake, which found nothing lower by over 0.02 eV. No other reconstruction was tried, whatever the real face does.", "method": {"PBEsol": "Plane-wave PAW in the DFT code, with a cutoff of 420 eV (the middle of a smooth one), 3 × 3 k-points centred on Γ, Gaussian smearing of 0.15 eV extrapolated to zero, and a dipole correction. Spin is collinear, with a free moment. Each site and saddle is converged to 0.03 eV/Å on DFT's own forces, and each saddle's DFT curvature along its path is negative or nearly zero, unless a doubt says otherwise. Forces had an SCF tolerance of 1e-6 eV an atom, which is looser than the default. Each energy had the default, and the program's search for lower electronic states. In a magnetic slab that search keeps the order of the slab's moments.", "r²SCAN+rVV10": "Converged in the same way at its own lattice constant (+0.1%), with a cutoff of 570 eV. PBEsol's points didn't give its barriers, so it had a search of its own, from those paths.", "RPBE": "Converged in the same way at its own lattice constant (+1.5%), with a cutoff of 420 eV. It had a search of its own, from PBEsol's paths. Its search took in a site that another search had found, and that proved lower in this method.", "search": "The learned potential PET-OMat-S v1.0.0 and then PET-MAD-S v1.6.0, corrected to this case's 108 PBEsol points, proposed the structures. From 36 unlike places it found 17 sites and traced 21 paths between sites, and 6 exchanges with one surface atom, of which DFT followed the lowest if it came within about 0.6 eV of the hops. Every energy here is DFT's, but which sites a saddle joins, and the stability of each point in other directions, rest on that corrected potential.", "left_out": "The energies have no zero-point or thermal part, and no spin–orbit coupling. The cell is neutral, and the surface has no defects but those named."}, "known_errors": ["Against 5 measured barriers along steps, r²SCAN+rVV10's median error is 35% (0.27 eV), and against 10 measured Ehrlich–Schwoebel barriers it is 0.15 eV (120% of their mean size), with 0.68 eV the worst. PBEsol's are 39% and 136%, and RPBE's 30% and 98%. Always guessing the median measured value would err by 18% and 0.05 eV (44%), so both miss our marks. It was noticed afterwards that one measured descent probably counts from a trap at the step's brink. Counted so, r²SCAN+rVV10's median error falls to 0.10 eV (85%), which still misses. Real steps have kinks, at which descent can be easier. On flat faces, mostly of metals, r²SCAN+rVV10's barriers have a median error of 26% against 87 measurements, which misses our mark of 20%.", "Against 26 measured adsorption energies of metal atoms, nearly all on metals, r²SCAN+rVV10's median error is 26% (0.53 eV; always guessing the measured median gives 15%), and it binds too strongly in 21. That misses our mark of 10%.", "A harder search from other starts, begun on another potential, was made for 7 random cases of this sort (1 slower one had not ended, and may do worse). It changed none of 27 barriers by over 0.03 eV, and 1 more had a value in only one of the searches. Rearranged structures are only met by chance, and it met one over 0.1 eV below the usual search's lowest in none of those cases.", "In 4 random cases at steps, one more layer with a finer k-mesh and more vacuum changed barriers by a mean of 0.02 eV (4% of their mean size) and at most 0.05 eV, and adsorption energies by a mean of 0.01 eV (1% or less of their mean size) and at most 0.01 eV. It changed one case's Ehrlich–Schwoebel barriers by more, from +0.09 to -0.06 eV by a hop, and from -0.07 to -0.16 by exchange. Wider terraces weren't tried. "], "meanings": "An adsorption energy is from the clean slab and the free atom, and is negative where the atom binds. The terrace's hop runs along the step, between the first and second rows behind the edge's own. A barrier for descending counts from the lowest site at the brink, or from the terrace's if the brink has none. An Ehrlich–Schwoebel barrier is the descent's saddle less that of the terrace's hop. In an exchange the adatom takes the place of an atom of the edge, and pushes it out to the step's foot. Exchange on the terrace and along the foot isn't covered, though on some (100) faces it is the terrace's easier move.", "doubts": ["Some of these results are doubtful; see the notes after them."], "energies_eV": {"barrier for hopping on the terrace": {"PBEsol": 0.407, "r²SCAN+rVV10": 0.378, "RPBE": 0.373}, "barrier for hopping along the step's foot": {"PBEsol": 0.797, "r²SCAN+rVV10": 0.881, "RPBE": 0.753}, "barrier for descending by a hop": {"PBEsol": 0.64, "r²SCAN+rVV10": 0.763, "RPBE": 0.599}, "Ehrlich–Schwoebel barrier, by a hop": {"PBEsol": 0.014, "r²SCAN+rVV10": 0.235, "RPBE": 0.016}, "barrier for descending by exchange": {"PBEsol": 0.259, "r²SCAN+rVV10": 0.495, "RPBE": 0.461}, "Ehrlich–Schwoebel barrier, by exchange": {"PBEsol": -0.368, "r²SCAN+rVV10": -0.033, "RPBE": -0.122}, "energy at the step's foot, from the terrace": {"PBEsol": -1.045, "r²SCAN+rVV10": -0.931, "RPBE": -0.757}, "adsorption energy at the step's foot": {"PBEsol": -7.247, "r²SCAN+rVV10": -6.446, "RPBE": -5.562}, "adsorption energy in the rearranged structure": {"PBEsol": -7.907}}, "agreement_between_methods": ["The barrier for hopping along the step's foot spans 0.128 eV among these 3 methods, or 16% of their mean size.", "The adsorption energy at the step's foot spans 1.685 eV among these 3 methods, or 26% of their mean size.", "Of descent by a hop and descent by exchange, descent by exchange is lower in PBEsol, r²SCAN+rVV10 and RPBE.", "They agree on the sign of each energy that more than one of them gives."], "rates_per_second": {"about": "At 25, 100, 250 and 400 °C, for crossing one copy of that saddle from the site that its barrier counts from, by transition-state theory with no tunnelling or recrossing. Every method takes PBEsol's prefactors, which treat the adatom alone, on a held slab, as a quantum harmonic oscillator. The prefactors haven't been checked against measurements, and an error of 0.1 eV in a barrier changes a rate 49-fold at 25 °C and 5.6-fold at 400 °C.", "hopping on the terrace": {"prefactor": "2.6e12, 2.6e12, 2.6e12, 2.6e12 (from vibrations of 2.8, 2.9 and 4.9 THz at the site, and 3.1 and 4.9 THz across the saddle)", "PBEsol": "3.5e5, 8.4e6, 3.2e8, 2.4e9", "r²SCAN+rVV10": "1.1e6, 2.1e7, 6.0e8, 3.9e9", "RPBE": "1.3e6, 2.4e7, 6.7e8, 4.2e9", "fastest_over_slowest": "3.8, 2.9, 2.1, 1.8"}, "hopping along the step's foot": {"prefactor": "1.3e12, 1.3e12, 1.3e12, 1.3e12 (from vibrations of 1.5, 2.9 and 4.8 THz at the site, and 4.1 and 4.2 THz across the saddle)", "PBEsol": "4.3e-2, 2.2e1, 2.7e4, 1.4e6", "r²SCAN+rVV10": "1.6e-3, 1.6e0, 4.1e3, 3.2e5", "RPBE": "2.4e-1, 8.5e1, 7.0e4, 2.9e6", "fastest_over_slowest": "1.5e2, 54, 17, 9.1"}, "descending by a hop": {"prefactor": "1.8e12, 1.8e12, 1.8e12, 1.8e12 (from vibrations of 2.2, 3.0 and 5.0 THz at the site, and 3.6 and 4.9 THz across the saddle)", "PBEsol": "2.8e1, 4.2e3, 1.3e6, 3.0e7", "r²SCAN+rVV10": "2.3e-1, 9.1e1, 8.2e4, 3.6e6", "RPBE": "1.4e2, 1.5e4, 3.1e6, 6.0e7", "fastest_over_slowest": "5.9e2, 1.6e2, 38, 17"}, "descending by exchange": {"prefactor": "2.6e12, 2.6e12, 2.6e12, 2.6e12 (assumed to be that for hopping on the terrace, so these rates may be tenfold off or more)", "PBEsol": "1.1e8, 8.4e8, 8.4e9, 3.0e10", "r²SCAN+rVV10": "1.1e4, 5.4e5, 4.5e7, 5.2e8", "RPBE": "4.3e4, 1.6e6, 9.5e7, 9.3e8", "fastest_over_slowest": "9.8e3, 1.5e3, 1.9e2, 58"}}, "sites_and_saddles_in_PBEsol": {"terrace site": {"nearest_neighbours_A": "1 Ir at 2.42, 1 Ir at 2.43, 1 Ir at 2.44", "distance_beyond_the_edge's_row_A": -3.73, "height_over_the_edge's_row_A": 1.84, "most_displaced_atom_of_the_slab": "Ir, by 0.21 Å", "adatom's_Bader_charge_e": -0.07, "adatom's_Hirshfeld_moment_muB_along_the_top_layer's": 0.11, "change_in_the_work_function_eV": -0.34, "atoms_around_the_adatom_A": "Ir 0.00 0.00 0.00; Ir 0.00 1.97 -1.41; Ir 1.48 -0.58 -1.84; Ir -1.49 -0.57 -1.84; Ir 2.70 1.81 -1.50; Ir -2.75 1.81 -1.51; Ir -0.01 -2.83 -2.30; Ir -0.01 0.63 -3.87"}, "saddle on the terrace": {"energy_over_the_terrace_site_eV": 0.407, "nearest_neighbours_A": "2 Ir at 2.39", "distance_beyond_the_edge's_row_A": -3.33, "height_over_the_edge's_row_A": 1.94, "most_displaced_atom_of_the_slab": "Ir, by 0.18 Å", "adatom's_Bader_charge_e": -0.07, "adatom's_Hirshfeld_moment_muB_along_the_top_layer's": 0.28, "change_in_the_work_function_eV": -0.34, "adatom's_rough_share_of_the_motion_along_the_path": 0.9, "atoms_around_the_adatom_A": "Ir 0.00 0.00 0.00; Ir -0.77 -0.97 -2.04; Ir 0.75 1.58 -1.63; Ir -2.01 1.40 -1.62; Ir 2.01 -0.85 -2.01; Ir -0.71 3.67 -1.32; Ir 3.41 1.43 -1.68; Ir -3.43 -0.86 -2.06; Ir 0.68 -3.20 -2.47; Ir 0.68 0.26 -4.07"}, "site at the brink": {"energy_over_the_terrace_site_eV": -0.219, "nearest_neighbours_A": "1 Co at 2.29, 1 Ir at 2.39, 1 Ir at 2.52", "distance_beyond_the_edge's_row_A": -0.33, "height_over_the_edge's_row_A": 1.75, "most_displaced_atom_of_the_slab": "Co, by 0.22 Å", "adatom's_Bader_charge_e": -0.2, "adatom's_Hirshfeld_moment_muB_along_the_top_layer's": 0.61, "change_in_the_work_function_eV": -0.26, "atoms_around_the_adatom_A": "Ir 0.00 0.00 0.00; Co 1.40 0.66 -1.70; Ir -1.66 0.61 -1.61; Ir -0.18 -1.61 -1.93; Ir 2.56 -1.58 -2.01; Ir -2.93 -1.59 -2.02; Ir -0.16 1.93 -3.50; Ir 1.18 -0.38 -3.98"}, "saddle of the descent by a hop": {"energy_over_the_terrace_site_eV": 0.421, "nearest_neighbours_A": "1 Co at 2.24, 1 Ir at 2.31", "distance_beyond_the_edge's_row_A": 1.0, "height_over_the_edge's_row_A": 1.29, "most_displaced_atom_of_the_slab": "Co, by 0.23 Å", "adatom's_Bader_charge_e": -0.18, "adatom's_Hirshfeld_moment_muB_along_the_top_layer's": -0.79, "change_in_the_work_function_eV": -0.13, "adatom's_rough_share_of_the_motion_along_the_path": 0.96, "atoms_around_the_adatom_A": "Ir 0.00 0.00 0.00; Co -1.48 -0.77 -1.49; Ir 1.67 -0.74 -1.41; Ir 0.09 0.55 -3.25; Ir 0.09 -2.93 -1.77; Ir -2.62 0.57 -3.28"}, "saddle of the descent by exchange": {"energy_over_the_terrace_site_eV": 0.04, "nearest_neighbours_A": "1 Co at 2.26, 1 Ir at 2.42, 1 Ir at 2.72, 1 Ir at 2.80", "distance_beyond_the_edge's_row_A": -0.83, "height_over_the_edge's_row_A": 1.7, "most_displaced_atom_of_the_slab": "Co, by 0.35 Å", "adatom's_Bader_charge_e": -0.19, "adatom's_Hirshfeld_moment_muB_along_the_top_layer's": -0.81, "change_in_the_work_function_eV": -0.24, "adatom's_rough_share_of_the_motion_along_the_path": 0.83, "atoms_around_the_adatom_A": "Ir 0.00 0.00 0.00; Co -0.70 1.41 -1.62; Ir 0.93 -1.22 -1.86; Ir 2.04 1.07 -1.44; Ir -1.86 -1.06 -1.80; Ir -3.28 1.15 -1.52; Ir -0.53 0.09 -3.84; Ir -0.53 -3.39 -2.26; Ir 3.57 -1.09 -1.88"}, "site at the step's foot": {"energy_over_the_terrace_site_eV": -1.045, "nearest_neighbours_A": "2 Ir at 2.51, 1 Ir at 2.59, 1 Co at 2.66, 1 Ir at 2.70", "distance_beyond_the_edge's_row_A": 2.29, "height_over_the_edge's_row_A": -0.02, "most_displaced_atom_of_the_slab": "Ir, by 0.12 Å", "adatom's_Bader_charge_e": -0.13, "adatom's_Hirshfeld_moment_muB_along_the_top_layer's": -0.22, "change_in_the_work_function_eV": -0.05, "atoms_around_the_adatom_A": "Ir 0.00 0.00 0.00; Ir 1.20 -2.17 -0.36; Ir -0.13 -0.98 -2.31; Ir 1.26 1.34 -1.82; Co -1.46 -2.18 -0.43; Ir -1.47 1.33 -1.84; Ir 2.64 -0.96 -2.23; Ir -2.83 -0.95 -2.22; Ir -0.10 3.66 -1.48"}, "saddle along the step's foot": {"energy_over_the_terrace_site_eV": -0.248, "nearest_neighbours_A": "1 Co at 2.28, 1 Ir at 2.46, 2 Ir at 2.65", "distance_beyond_the_edge's_row_A": 2.07, "height_over_the_edge's_row_A": -0.04, "most_displaced_atom_of_the_slab": "Co, by 0.20 Å", "adatom's_Bader_charge_e": -0.13, "adatom's_Hirshfeld_moment_muB_along_the_top_layer's": -0.42, "change_in_the_work_function_eV": -0.07, "adatom's_rough_share_of_the_motion_along_the_path": 0.9, "atoms_around_the_adatom_A": "Ir 0.00 0.00 0.00; Co 0.00 -2.26 -0.32; Ir 0.00 1.63 -1.84; Ir -1.36 -0.74 -2.16; Ir 1.36 -0.74 -2.16; Ir -2.65 -2.04 -0.29; Ir 2.65 -2.04 -0.29; Ir -2.72 1.58 -1.84; Ir 2.73 1.58 -1.84; Ir 0.00 -3.11 -2.67"}, "rearranged structure": {"energy_over_the_terrace_site_eV": -1.705, "nearest_neighbours_A": "1 Co at 2.58, 1 Ir at 2.62, 1 Ir at 2.64, 2 Ir at 2.66, 1 Ir at 2.68, 1 Ir at 2.69, 1 Ir at 2.70", "distance_beyond_the_edge's_row_A": 0.08, "height_over_the_edge's_row_A": 0.01, "most_displaced_atom_of_the_slab": "Co, by 2.68 Å, with its neighbours 1 Ir at 2.41, 1 Ir at 2.57, 3 Ir at 2.58 Å", "adatom's_Bader_charge_e": -0.15, "adatom's_Hirshfeld_moment_muB_along_the_top_layer's": 0.07, "change_in_the_work_function_eV": -0.05, "atoms_around_the_adatom_A": "Ir 0.00 0.00 0.00; Co 1.35 2.19 0.25; Ir -0.01 -1.12 -2.37; Ir -1.39 1.25 -1.87; Ir 1.35 1.21 -1.95; Ir 1.35 -2.27 -0.36; Ir 2.68 0.00 -0.01; Ir -1.36 -2.29 -0.36; Ir -2.70 -0.07 -0.02; Ir 2.71 -1.11 -2.36; Ir -2.72 -1.11 -2.36; Ir -0.01 3.52 -1.49"}}, "clean_surface": {"work_function_eV": {"PBEsol": 5.33, "r²SCAN+rVV10": 5.3, "RPBE": 5.05}, "largest_Hirshfeld_moment_of_an_atom_muB": {"PBEsol": 1.7, "r²SCAN+rVV10": 2.12, "RPBE": 1.91}}, "free_atom": {"moment_muB": {"PBEsol": 3.0, "r²SCAN+rVV10": 3.0, "RPBE": 3.0}}, "notes_on_the_results": {"doubts": ["The search met a structure in which the atom has gone beneath the surface, or displaced or reacted with its atoms, and which is 0.66 eV lower in PBEsol. So any barriers are those of a metastable adatom, and the barrier to that structure, which wasn't calculated, may be lower."]}, "run_times": ["r²SCAN+rVV10 relaxation of a bulk metal in the DFT code (1 atoms): 12 s on 8 vCPUs (AMD EPYC).", "r²SCAN+rVV10 relaxation of a clean slab (96 atoms): 4,424 s on 16 vCPUs (Intel Xeon).", "PBEsol relaxation of a bulk metal in the DFT code (1 atoms): 8 s on 8 vCPUs (AMD EPYC).", "PBEsol relaxation of a clean slab, 2 runs (96 atoms): 245 to 582 s each on 16 vCPUs (AMD EPYC).", "search for sites and paths on the learned potential PET-OMat-S v1.0.0 (97 atoms): 573 s on 8 vCPUs (AMD EPYC).", "PBEsol single points that steer the search in the DFT code, 19 runs (97 atoms): 229 to 1,654 s each on 16 vCPUs (AMD EPYC, Intel Xeon).", "search for sites and paths on the learned potential PET-MAD-S v1.6.0, corrected to the DFT points so far, 14 runs (97 atoms): 356 to 920 s each on 16 vCPUs (AMD EPYC, Intel Xeon).", "PBEsol points that settle a minimum, and its search for lower states, in the DFT code, 11 runs (97 atoms): 666 to 2,752 s each on 16 vCPUs (AMD EPYC, Intel Xeon, Intel Xeon Platinum 8259CL).", "PBEsol points that settle a saddle, and its search for lower states, in the DFT code, 13 runs (97 atoms): 701 to 3,610 s each on 16 vCPUs (AMD EPYC, Intel Xeon).", "PBEsol single point of a clean slab, with the search for lower states, in the DFT code (96 atoms): 786 s on 16 vCPUs (AMD EPYC).", "PBEsol states of a free atom in the DFT code (1 atoms): 30 s on 8 vCPUs (AMD EPYC).", "PBEsol single points for the adatom's vibrations in the DFT code, 6 runs (97 atoms): 627 to 4,699 s each on 16 vCPUs (AMD EPYC, Intel Xeon).", "r²SCAN+rVV10 single point of a clean slab, with the search for lower states, in the DFT code (96 atoms): 107 s on one H100.", "r²SCAN+rVV10 states of a free atom in the DFT code (1 atoms): 242 s on 8 vCPUs (AMD EPYC).", "r²SCAN+rVV10 points that settle a minimum, and its search for lower states, in the DFT code, 3 runs (97 atoms): 2,917 to 5,345 s each on 32 vCPUs (AMD EPYC 9755, Intel Xeon).", "r²SCAN+rVV10 points that settle a saddle, and its search for lower states, in the DFT code, 9 runs (97 atoms): 2,255 to 5,573 s each on 32 vCPUs (AMD EPYC, AMD EPYC 9755, Intel Xeon).", "r²SCAN+rVV10 single points that steer the search in the DFT code, 25 runs (97 atoms): 36 to 83 s each on one H100.", "r²SCAN+rVV10 single points that steer the search in the DFT code (97 atoms): 911 s on 16 vCPUs (AMD EPYC).", "r²SCAN+rVV10 points that settle a minimum, and its search for lower states, in the DFT code, 9 runs (97 atoms): 134 to 278 s each on one H100.", "r²SCAN+rVV10 points that settle a saddle, and its search for lower states, in the DFT code, 13 runs (97 atoms): 143 to 225 s each on one H100.", "search for sites and paths on the learned potential PET-MAD-S v1.6.0, corrected to the DFT points so far, 9 runs (97 atoms): 409 to 781 s each on 8 vCPUs (AMD EPYC, Intel Xeon).", "r²SCAN+rVV10 points that settle a minimum, and its search for lower states, in the DFT code (97 atoms): 8,303 s on 16 vCPUs (Intel Xeon).", "RPBE relaxation of a bulk metal in the DFT code (1 atoms): 9 s on 8 vCPUs (AMD EPYC).", "RPBE relaxation of a clean slab, 2 runs (96 atoms): 661 to 964 s each on 16 vCPUs (AMD EPYC, Intel Xeon).", "RPBE single point of a clean slab, with the search for lower states, in the DFT code (96 atoms): 2,249 s on 16 vCPUs (AMD EPYC 9755).", "RPBE states of a free atom in the DFT code (1 atoms): 49 s on 8 vCPUs (AMD EPYC).", "RPBE points that settle a minimum, and its search for lower states, in the DFT code, 3 runs (97 atoms): 1,172 to 1,382 s each on 16 vCPUs (AMD EPYC).", "RPBE points that settle a saddle, and its search for lower states, in the DFT code, 9 runs (97 atoms): 1,223 to 4,632 s each on 16 vCPUs (AMD EPYC, Intel Xeon, Intel Xeon 6975P-C).", "PBEsol single points for the adatom's vibrations in the DFT code, 3 runs (97 atoms): 38 to 67 s each on one H100.", "RPBE points that settle a saddle, and its search for lower states, in the DFT code, 5 runs (97 atoms): 62 to 100 s each on one H100.", "RPBE points that settle a minimum, and its search for lower states, in the DFT code, 7 runs (97 atoms): 56 to 73 s each on one H100.", "RPBE single points that steer the search in the DFT code, 12 runs (97 atoms): 20 to 41 s each on one H100."]}